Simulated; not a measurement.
{"formula": "NaCrSi2O6", "space_group": "C2/c", "property": "the thermal expansion, the Grüneisen parameter, and the volume and bulk modulus when warm", "method": {"name": "quasi-harmonic phonons, starting from the crystal as relaxed in r²SCAN+U (U = 1 eV on Cr)", "program": "The DFT code; the learned potential PET-OMat", "settings": {"functional": "PBEsol", "axes": false}, "run_in": "PBEsol", "by_quantity": ["bulk modulus: PBEsol, Reuss's bound at 300 K, on the crystal relaxed again in that", "Grüneisen parameter: PBEsol, quasi-harmonic to first order, at 300 K, on the crystal relaxed again in that", "heat capacity: PBEsol, quasi-harmonic to first order, at constant pressure, with the electrons' part, if any, at 300 K, on the crystal relaxed again in that", "linear thermal expansion: PBEsol, quasi-harmonic to first order, at 300 K, on the crystal relaxed again in that; a mean over directions", "mean linear thermal expansion: PBEsol, quasi-harmonic to first order, on the crystal relaxed again in that; a mean over directions"], "in_general": "Phonons at a few wavevectors are calculated with the crystal pulled and pushed, after relaxing it in the chosen functional. Grüneisen's relation gives the expansion, at the volume of 0 K. Further anharmonicity and magnetic disorder are left out. For 50 simple crystals at 300 K, PBEsol and r²SCAN were typically 5–10% off measurement, and one time in ten a quarter off (Adachi, 2009; Corruccini and Gniewek, 1961; others). The DFT code gives the forces and stresses. Our own scripts take the compliance and the phonons by finite differences, and sum over the modes. Learned potentials, on structures that they relaxed, usually guide the choice of wavevectors and swelling.", "caveats": ["Learned potentials only chose its wavevectors and screened its stability.", "This first-order formula was chosen here over the full quasi-harmonic one because it matched measured expansions better, and this crystal may have been among those compared."]}, "structure": {"cell": {"a": 9.593, "b": 8.714, "c": 5.28, "beta": 107.68}, "sites": [["Na", "4e", 0, 0.2006, 0.25], ["Cr", "4e", 0, 0.5924, 0.25], ["Si", "8f", 0.2072, 0.0916, 0.7648], ["O", "8f", 0.114, 0.4201, 0.1375], ["O", "8f", 0.1393, 0.2589, 0.6944], ["O", "8f", 0.1467, 0.0097, 0.9899]], "relaxed_in": "r²SCAN+U (U = 1 eV on Cr)", "starting_structure": "a measured one from the Crystallography Open Database"}, "values": {"mean_linear_thermal_expansion_at_300_K_by_PBEsol_in_10⁻⁶/K": 6.3, "mean_linear_thermal_expansion_from_300_to_1000_K_by_PBEsol_in_10⁻⁶/K": 7.9, "mean_Grüneisen_parameter_at_300_K_by_PBEsol": 0.87, "thermal_pressure_coefficient_at_300_K_by_PBEsol_in_MPa/K": 2.3, "Reuss_bulk_modulus_at_300_K_by_PBEsol_in_GPa": "121.2 (and 124.7 at 0 K without vibrations)", "heat_capacity_at_constant_pressure_at_300_K_by_PBEsol_in_J/(K·mol_of_atoms)": 16.9, "volume_at_300_K_with_vibrations_by_PBEsol_in_Å³_per_atom": "10.62 (and 10.50 without them)", "mean_linear_thermal_expansion_at_300_K_in_the_full_quasi-harmonic_approximation_by_PBEsol_in_10⁻⁶/K": 6.4, "share_of_the_positive_part_of_the_expansion_at_300_K_that_modes_with_a_negative_Grüneisen_parameter_cancel_by_PBEsol_in_%": 0}, "notes_on_the_results": {"notes": ["Thermal expansion, quasi-harmonic to first order, in the DFT code with PBEsol, after relaxing the crystal again in that method, to 10.50 Å³ per atom. Its largest moment there is 2.33 μB, where r²SCAN+U gave 2.42. The phonons are frozen waves at one special wavevector, in a supercell of 40 atoms, with the crystal pulled and pushed by up to 0.8%. The wavevectors were chosen by the learned potential PET-OMat, which gives 7.0 × 10⁻⁶/K for the mean coefficient, on a structure that the potential relaxed and DFT didn't. In our tests such a set typically missed a denser one's mean coefficient by 1%, and one time in ten by 4%.", "At 300 K the mean linear coefficient is 6.3 × 10⁻⁶/K. The mean coefficient is 2.2 at 100 K, 4.8 at 200 K, 7.1 at 400 K, 7.6 at 500 K, 8.2 at 700 K, 8.6 at 1000 K and 8.7 at 1300 K, and averages 7.9 from 300 to 1000 K. The modes and the stiffness are kept as at 0 K, so a real crystal's coefficient usually rises further when hot.", "At 300 K the coefficient is the mean Grüneisen parameter, 0.87, times the heat capacity, 2.63 J/(K cm³), over three times the bulk modulus, 122.1 GPa by Reuss's bound, all at the volume that zero-point motion gives at 0 K. The first two multiply to the thermal pressure coefficient, by which the pressure rises at fixed volume: 2.30 MPa/K. The full quasi-harmonic approximation, which lets the crystal soften as it swells and here, as a simplification, takes each frequency as a straight line in the strain, gives 6.4 × 10⁻⁶/K, and in insulators tends to overshoot.", "The lowest third of the modes, at 207 cm⁻¹ on average and with 45% of their kinetic energy on O, have a Grüneisen parameter of 0.98, and add 3.2 × 10⁻⁶/K to the mean coefficient. For the middle third (385 cm⁻¹, 68% on O) those are 0.82 and 2.2, and for the highest (814 cm⁻¹, 67% on O) 0.69 and 0.8. In our test, a finer set of wavevectors typically moved such a parameter by under 0.1, but by up to 0.4, and a frequency by up to 6%. No mode at these wavevectors has a negative Grüneisen parameter.", "Zero-point motion changes the static crystal's volume by +0.84%, and warming to 300 K by a further +0.30%, which makes 10.62 Å³ per atom. That takes the bulk modulus from the static crystal's 124.7 GPa to 121.2. The heat capacity at 300 K is 16.8 J/(K·mol of atoms) at constant volume, and 16.9 at constant pressure.", "The calculated modes' frequencies follow, in cm⁻¹ at the volume of 0 K, with each one's Grüneisen parameter under an even pressure in brackets. At q = (1, 0, 1/2): 2 × 133 (1.17), 2 × 142 (0.44), 2 × 163 (0.55), 2 × 193 (1.35), 2 × 204 (1.30), 2 × 214 (0.83), 2 × 218 (1.25), 2 × 250 (1.16), 2 × 268 (1.00), 2 × 287 (0.82), 2 × 301 (0.92), 2 × 317 (0.90), 2 × 321 (0.77), 2 × 334 (0.53), 2 × 362 (1.03), 2 × 391 (0.90), 2 × 428 (0.78), 2 × 438 (0.99), 2 × 463 (0.65), 2 × 495 (0.76), 2 × 526 (0.43), 2 × 556 (0.76), 2 × 639 (0.65), 2 × 692 (0.75), 2 × 845 (0.95), 2 × 863 (0.93), 2 × 957 (0.79), 2 × 1005 (0.65), 2 × 1026 (0.54), 2 × 1035 (0.56). Here q is in the reciprocal axes of the conventional cell.", "In DFT the crystal is stable at the wavevectors that were calculated, near the volume that zero-point motion gives it, and hasn't been tested elsewhere. It is stable throughout the zone in the learned potential PET-OMat, on a structure that the potential relaxed and DFT didn't. Left out are defects, melting and other changes of phase, and any anharmonicity beyond the modes' shift with strain. The spins keep their order at 0 K, so what its loss does to the volume, which makes Invar and other magnets shrink, is left out too."], "on_the_method": {"caveats": ["The wavevectors were chosen by the learned potential PET-OMat, which gives 7.0 × 10⁻⁶/K for the mean coefficient, on a structure that the potential relaxed and DFT didn't. In our tests such a set typically missed a denser one's mean coefficient by 1%, and one time in ten by 4%.", "For the middle third (385 cm⁻¹, 68% on O) those are 0.82 and 2.2, and for the highest (814 cm⁻¹, 67% on O) 0.69 and 0.8. In our test, a finer set of wavevectors typically moved such a parameter by under 0.1, but by up to 0.4, and a frequency by up to 6%."]}}, "run_times": {"this_calculation": ["PBEsol single point (20 atoms, 45 k-points, spin-polarised): 19 s on 4 vCPUs (Intel Xeon).", "PBEsol single point, 73 runs (spin-polarised): from 5 s (20 atoms, 120 k-points) to 1.8 min (40 atoms, 72 k-points) on 16 vCPUs, summing to 33 min.", "PBEsol relaxation (20 atoms, 45 k-points, spin-polarised, 6 steps): 8 s on 16 vCPUs (Intel Xeon).", "The learned potential PET-OMat, relaxation, and quasi-harmonic phonons in supercells (20-atom unit cell): 99 s on 4 vCPUs (AMD EPYC).", "Together these used 8.9 vCPU-hours."]}}